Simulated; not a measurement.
{"formula": "Pd7P3", "space_group": "R-3", "property": "surface energy and work function", "of": {"face": "(3 2 -5 1)", "termination": "Pd (out of Pd2P2), with 2 Pd (out of 3 Pd) at 0.32 Å, half a plane of Pd at 0.45 Å, Pd (out of 3 Pd) at 0.61 Å, P at 0.74 Å, PdP2 (out of Pd2P2) at 1.01 Å and Pd2P2 at 2.17 Å beneath it as cut"}, "method": {"name": "r²SCAN on a slab", "program": "dft"}, "notes": ["The cut isn't flat, but goes round some atoms.", "The cut breaks 29.0 Pd–Pd (2.76 to 3.09 Å) and 15.3 Pd–P (2.34 to 2.75 Å) bonds per nm², for the two new faces together.", "The slab is bare and stoichiometric. A learned potential (PET-OMat) chose its cut and starting positions, from which r²SCAN relaxed it."], "caution": "Some of these results are doubtful; see the notes after them.", "structure": {"cell": {"a": 11.983, "c": 7.127}, "sites": [["Pd", "6c", 0, 0, 0.1987], ["Pd", "18f", 0.0306, 0.2364, 0.3819], ["Pd", "18f", 0.072, 0.5735, 0.6516], ["P", "18f", 0.0089, 0.1931, 0.7177]], "relaxed_in": "r²SCAN", "starting_structure": "a measured one from the Crystallography Open Database", "slab": {"atoms": 100, "thickness_A": 11.3, "surface_cell": {"a": 7.32, "b": 18.01, "gamma": 96.8}}}, "values": {"surface_energy_J_per_m2": null, "work_function_eV": null}, "ground_state": {"method": "r²SCAN", "program": "dft", "energy_above_hull_meV_per_atom": 5, "magnetic_order": "none"}, "notes_on_the_results": {"notes": ["More than 3.5 Å below the face, neighbouring atoms move 0.6 Å against each other as the slab relaxes, so it may no longer be a piece of this crystal. So its figures are unreliable, and none is given as a value.", "The remaining notes are on the crystal's structure and ground state.", "The crystal's relaxation began in space group R3 with 20 atoms in the primitive cell, and ended within 0.03 Å of the higher symmetry of space group R-3."], "on_the_method": {"known_error": "None applies, since it gives no value."}}, "run_times": {"this_property": ["The learned potential PET-OMat, first guess at the structure, which DFT may not use (20 atoms): 9 s on 4 vCPUs (Intel Xeon).", "The learned potential PET-OMat, screening and relaxations of candidate slabs, 5 runs: from 1.7 min (at most 112 atoms, 1 face) to 7.7 min (at most 112 atoms, 14 faces) on 16 vCPUs (AMD EPYC), summing to 16 min.", "r²SCAN relaxation in a fixed cell, 6 runs (cell with vacuum): from 82 s (40 atoms, 30 k-points, 5 steps) to 11 min (100 atoms, 10 k-points, 13 steps) on 16 vCPUs (Intel Xeon), summing to 25 min.", "r²SCAN single point, 9 runs: from 1.7 min (40 atoms, 64 k-points, cell with vacuum) to 7.6 min (100 atoms, 24 k-points, cell with vacuum) on 16 vCPUs (Intel Xeon), summing to 30 min.", "Together these used 19 vCPU-hours.", "These runs were for 6 cuts of its faces together."]}}